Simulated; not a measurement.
{"formula": "BaMgGe", "space_group": "P6_3/mmc", "property": "relaxed structure and formation energy", "method": {"name": "r²SCAN", "program": "dft", "known_error": "On alloys and other crystals with few anions or none in our tests, it missed measured formation enthalpies by 0.05 eV per atom and volumes by 1.5% on average. Its competing phases and elements may have used any of our builds. Put on one zero, their energies agreed within 0.13 meV per atom in nine of ten, but about one magnetic run in fifty ended in another state."}, "notes": ["A learned potential took the relaxation's first steps, and DFT finished it. No distortion of lower symmetry was looked for, except any that an order of spins or orbitals brings, so the crystal may be unstable against one.", "The hull is built from a list of measured and predicted phases of these elements, in the same method. Most of those were relaxed by a learned potential and then loosely by DFT, which in a few left the potential's cell as it was.", "The formation energy is relative to bcc Ba, hcp Mg and diamond Ge."], "caution": "Some of these results are doubtful; see the notes after them.", "values": {"formation_energy_eV_per_atom": -0.554, "energy_above_hull_meV_per_atom": 89, "cohesive_energy_eV_per_atom": 3.1, "band_gap_eV": 0.16, "gap_is_direct": false, "least_direct_gap_eV": 0.24, "density_g_per_cm3": 4.19, "volume_Å3_per_atom": 30.94, "magnetic_order": "none", "dimensions_of_bonding": 3, "is_polar": false, "nearest_neighbours_Å": {"Mg–Ge": 2.73, "Ba–Mg": 3.63}, "neighbours": {"Ba": "6 Mg at 3.63 Å and 6 Ge at 3.63 Å", "Mg": "3 Ge at 2.73 Å and 6 Ba at 3.63 Å", "Ge": "3 Mg at 2.73 Å and 6 Ba at 3.63 Å"}, "lowest_mixture_of_other_formulas": [{"formula": "Ba5Mg19Ge12", "space_group": "P-62m", "share_of_atoms": 0.632, "formation_energy_eV_per_atom": -0.485, "structure_is_by_analogy": true}, {"formula": "Ba2Ge", "space_group": "Pnma", "share_of_atoms": 0.368, "formation_energy_eV_per_atom": -0.64, "structure_is_from": "the Materials Project"}], "energy_above_that_mixture_meV_per_atom": -12}, "measured": ["Measured on BaMgGe (anti-PbFCl type, P4/nmm): density 4.56 g/cm³ (from cell volume, X-ray).", "Measured on BaMgGe (anti-PbFCl type, P4/nmm): density 4.54 g/cm³ (directly measured density).", "Measured on BaMgGe (P4/nmm): volume 28.42 Å³/atom (diffraction)."], "structure": {"cell": {"a": 4.722, "c": 9.612}, "sites": [["Ba", "2a", 0, 0, 0], ["Mg", "2c", "1/3", "2/3", 0.25], ["Ge", "2d", "1/3", "2/3", 0.75]], "relaxed_in": "r²SCAN", "before_relaxation": {"source": "a calculated one from the Alexandria database", "space_group": "P6_3/mmc", "cell": {"a": 4.769, "c": 9.503}, "sites": [["Ba", "2a", 0, 0, 0], ["Mg", "2c", "1/3", "2/3", 0.25], ["Ge", "2d", "1/3", "2/3", 0.75]]}}, "notes_on_the_results": {"notes": ["With a gap as narrow as this crystal's, r²SCAN can put the wrong valley lowest, as it does in Ge.", "The crystal lies 89 meV per atom above another structure of this formula, a measured one (COD 9008328) in space group P4/nmm. That structure has a formation energy of −0.643 eV per atom and 28.8 Å³ per atom, and is listed with 6 atoms in its primitive cell. On its own mesh of k-points, that structure's gap is zero in r²SCAN.", "The relaxed crystal is itself among the listed phases, one built by analogy with a form of BaZnGe.", "No moments survive from a start with parallel spins.", "The band gap is indirect, from Γ to M. The least direct gap lies at Γ.", "In r²SCAN, a gap as narrow as this crystal's is often half the real one, or less."]}, "run_times": {"relaxation_and_ground_state": ["The learned potential PET-MAD, first guess at the structure, which DFT may not use (6 atoms): 11 s on 4 vCPUs (AMD EPYC).", "r²SCAN single point, 4 runs (6 atoms): from 3 s (81 k-points, light settings) to 4 s (81 k-points, spin-polarised, light settings) on 4 vCPUs, summing to 15 s.", "r²SCAN relaxation (6 atoms, 108 k-points, 4 steps): 7 s on 4 vCPUs (Intel Xeon).", "r²SCAN single point with band energies, 2 runs (6 atoms, 196 k-points): 5 s (bands at 8 k-points) and 9 s (bands at 76 k-points) on 4 vCPUs (Intel Xeon).", "Together these used 3.1 vCPU-minutes."]}}